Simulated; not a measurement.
{"formula": "Mg3Cd(CO3)4", "space_group": "R32", "property": "effective masses", "method": {"name": "r²SCAN without spin–orbit coupling or phonons, as the bare bands' conductivity masses, averaged over each edge's carriers at 300 K", "program": "The DFT code and BoltzTraP2 26.3.1", "known_error": "We have no test on bands as narrow as its holes', whose masses depend strongly on the functional, and whose real carriers often hop as small polarons, while in our tests the electrons' masses of 12 semiconductors were 8% off HSE06's."}, "notes": ["A carrier's mass is the harmonic mean over directions.", "The distance to the next band is the least at one k-point, among the states within 0.1 eV of the edge.", "Values are capped at 50 mₑ. A heavier mass is only rough, and the interpolation's noise can make it far too light.", "Coordinates of k are in the reciprocal axes of the conventional cell.", "The remaining notes are on the crystal's structure and ground state.", "The gap in r²SCAN is typically 20 to 30% too narrow, by our tests."], "structure": {"cell": {"a": 9.491, "c": 7.704}, "sites": [["Mg", "9d", 0.5425, 0, 0], ["Cd", "3a", 0, 0, 0], ["C", "3b", 0, 0, 0.5], ["C", "9e", 0.4582, 0, 0.5], ["O", "9e", 0.593, 0, 0.5], ["O", "9e", 0.8648, 0, 0.5], ["O", "18f", 0.0093, 0.207, 0.1793]], "relaxed_in": "r²SCAN", "starting_structure": "a calculated one from the Alexandria database"}, "values": {"electron_mass_mₑ": 0.99, "electron_masses_by_direction_mₑ": {"in the ab plane": 0.8, "along c": 1.9}, "electron_density_of_states_mass_mₑ": 1.0, "effective_density_of_conduction_states_at_300_K_per_cm3": 2.6e+19, "conduction_bottom_at": "Γ", "distance_to_the_next_conduction_band_eV": 1.62, "hole_mass_mₑ": 22, "hole_masses_by_direction_mₑ": {"in the ab plane": 15, "along c": "over 50"}, "hole_density_of_states_mass_mₑ": 29, "effective_density_of_valence_states_at_300_K_per_cm3": 3.9e+21, "valence_top_at": "near k = (0.33, 0.33, 0)", "distance_to_the_next_valence_band_eV": 0.09}, "ground_state": {"method": "r²SCAN", "program": "dft", "energy_above_hull_meV_per_atom": 13, "magnetic_order": "none"}, "notes_on_the_results": {"notes": ["Holes, whose edge lies at a point near k = (0.33, 0.33, 0): 15.0 mₑ in the ab plane and 1700 along c, with a harmonic mean of 22.4. Their density-of-states mass, with all bands and valleys, is 28.9 mₑ. At the edge's own wavevector, the next band lies 0.38 eV lower. Among the states within 0.1 eV of the edge, that vertical distance falls to about 0.09 eV."]}, "run_times": {"this_property": ["r²SCAN single point with band energies, 2 runs (20 atoms, 54 k-points): 11 s (bands at 1 k-point) and 30 s (bands at 44 k-points) on 4 vCPUs (Intel Xeon).", "r²SCAN single point with band energies, 4 runs (20 atoms, 54 k-points): from 10 s (bands at 51 k-points) to 42 s (bands at 320 k-points) on 16 vCPUs (Intel Xeon), summing to 1.9 min.", "BoltzTraP2, band interpolation and Boltzmann transport (20 atoms, 4 bands, 293 irreducible k-points): 5 s on 4 vCPUs (Intel Xeon).", "Together these used 34 vCPU-minutes."]}}